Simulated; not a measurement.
{"formula": "La2SeF4", "space_group": "P4_2/mnm", "property": "elastic stiffness", "method": {"name": "r²SCAN, from the stresses under strains of about 1% with the atoms relaxed, at 0 K", "program": "dft", "known_error": "In our tests of r²SCAN on semiconductors and insulators without moments, the bulk modulus was typically 6% from the measured one (167 crystals), and the shear modulus 4%, mostly too high (57)."}, "notes": ["The constants are the independent ones, in Voigt's notation, with x along a and y in the plane of a and b.", "The first three moduli are a polycrystal's, as Hill's means of Reuss's and Voigt's bounds, and they give the sound speeds and the Debye temperature. The hydrostatic bulk modulus is a single crystal's, in the limit of zero pressure. The minimum conductivity is Cahill's estimate of what vibrations alone would carry in the same solid fully disordered, at high temperature, and isn't the crystal's.", "An elastically stable crystal can still have unstable vibrations.", "The remaining notes are on the crystal's structure and ground state.", "The gap of a halide in r²SCAN is typically 25 to 35% too narrow, by our tests."], "caution": "Some of these results are doubtful; see the notes after them.", "values": {"bulk_modulus_GPa": 95.6, "shear_modulus_GPa": 36.8, "young_modulus_GPa": 97.7, "poisson_ratio": 0.33, "elastically_stable": true, "elastic_constants_GPa": {"C11": 113, "C12": 88.4, "C13": 70.8, "C33": 183, "C44": 52.2, "C66": 47.6}, "density_g_per_cm3": 6.16, "hydrostatic_bulk_modulus_GPa": 94.5, "bulk_modulus_bounds_GPa": [94.5, 96.6], "shear_modulus_bounds_GPa": [31.1, 42.4], "universal_anisotropy_index": 1.8, "bulk_over_shear_modulus": 2.6, "young_moduli_along_x_y_z_GPa": [42.7, 42.7, 133], "linear_compressibilities_along_x_y_z_per_TPa": [4.17, 4.17, 2.24], "longitudinal_sound_speed_km_per_s": 4.84, "transverse_sound_speed_km_per_s": 2.44, "mean_sound_speed_km_per_s": 2.74, "debye_temperature_K": 319, "minimum_lattice_thermal_conductivity_W_per_m_K": 0.83}, "structure": {"cell": {"a": 7.636, "c": 4.001}, "sites": [["La", "4f", 0.279, 0.279, 0], ["Se", "2a", 0, 0, 0], ["F", "8i", 0.1693, 0.5889, 0]], "relaxed_in": "r²SCAN", "starting_structure": "a calculated one from the Alexandria database"}, "ground_state": {"method": "r²SCAN", "program": "dft", "energy_above_hull_meV_per_atom": 43, "magnetic_order": "none"}, "notes_on_the_results": {"notes": ["The crystal is so anisotropic that its polycrystal's shear modulus, and what follows from that, is only a rough guide.", "The remaining notes are on the crystal's structure and ground state.", "The crystal lies 43 meV per atom above another structure of this formula, one built by analogy with a form of Ce₂SeF₄, in space group R-3m."]}, "run_times": {"this_property": ["r²SCAN relaxation in a fixed cell for the elastic constants, 4 runs (14 atoms, 80 k-points, 4 steps): 9 to 12 s each on 16 vCPUs, summing to 42 s.", "r²SCAN relaxation in a fixed cell for the elastic constants (14 atoms, 80 k-points, 3 steps): 12 s on 4 vCPUs (AMD EPYC).", "Together these used 12 vCPU-minutes."]}}